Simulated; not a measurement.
{"formula": "Ce2GaAl5", "space_group": "Amm2", "property": "plasma frequency and Fermi velocity", "method": {"name": "r²SCAN", "program": "The DFT code and BoltzTraP2 26.3.1", "known_error": "In our tests on 28 metals, its plasma frequencies missed the measured ones by 13% in the median and were mostly too high, most of all in the magnets Fe and FeSn, at 1.7 and 2.6 times the measured."}, "notes": ["BoltzTraP2 interpolated the bands from 7407 irreducible k-points. The sums over the Fermi surface are at 300 K, without spin–orbit coupling. The plasma frequency is Drude's, unscreened. All electrons are taken to have one mean free path λ, which isn't calculated. Correlations that make electrons heavier are left out.", "These are the figures of the magnetic order that is given, and can change much with that order.", "Where Ce's 4f states lie at the Fermi level, their correlation can make the real velocity and plasma frequency far lower.", "The remaining notes are on the crystal's structure and ground state.", "r²SCAN leaves the 4f electron of trivalent Ce at the Fermi level, which can make an insulator a metal. A partly filled 4f shell has several states in r²SCAN, and a calculation can end in one that is up to 0.1 eV per atom above the lowest.", "r²SCAN can give a metal moments that are too large, or that the real one lacks, and can choose the wrong order."], "caution": "The crystal's structure or ground state is in some doubt; see the notes after the results.", "structure": {"cell": {"a": 4.558, "b": 6.529, "c": 11.341}, "sites": [["Ce", "2a", 0, 0, 0], ["Ce", "2b", 0.5, 0, 0.3346], ["Ga", "2a", 0, 0, 0.5262], ["Al", "2b", 0.5, 0, 0.8084], ["Al", "4d", 0, 0.2093, 0.736], ["Al", "4e", 0.5, 0.2105, 0.5984]], "relaxed_in": "r²SCAN", "starting_structure": "a calculated one from the Open Quantum Materials Database"}, "values": {"plasma_frequency_eV": 2.43, "rms_fermi_velocity_1e5_m_per_s": 2.74, "resistivity_times_mean_free_path_1e-16_ohm_m2": 26.2, "lowest_plasma_frequency_eV": 1.71, "highest_plasma_frequency_eV": 3.43, "resistivity_times_mean_free_path_along_best_axis_1e-16_ohm_m2": 15.0, "resistivity_times_mean_free_path_along_worst_axis_1e-16_ohm_m2": 42.4}, "ground_state": {"method": "r²SCAN", "program": "dft", "energy_above_hull_meV_per_atom": 6, "magnetic_order": "antiferromagnetic", "kind_of_order_is_decided_in_this_method": false}, "notes_on_the_results": {"notes": ["The plasma frequency is 3.43 eV along a, 1.73 along b and 1.71 along c, with a root mean square of 2.43. On their own k-mesh, these sums have 0.63 states per eV and atom at the Fermi level.", "The resistivity times λ is 15.0 × 10⁻¹⁶ Ω m² along a, 41.9 along c and 42.4 along b, with a harmonic mean of 26.2.", "The remaining notes are on the crystal's structure and ground state.", "The magnetic order is undecided, since the lowest states are too close to rank with confidence.", "In its magnetic order, a distortion shifts atoms by up to 0.01 Å, which is averaged out in the structure that is given."]}, "run_times": {"this_property": ["r²SCAN single point with band energies, 22 runs (16 atoms, 336 k-points, spin-polarised): from 3.7 min (bands at 676 k-points) to 8.4 min (bands at 456 k-points) on 16 vCPUs, summing to 2.1 h.", "BoltzTraP2, band interpolation and Boltzmann transport, 4 runs (16 atoms): from 5 s (18 bands, 123 irreducible k-points) to 75 s (20 bands, 2,702 irreducible k-points) on 4 vCPUs, summing to 98 s.", "BoltzTraP2, band interpolation and Boltzmann transport (16 atoms, 20 bands, 7,407 irreducible k-points): 2.1 min on 32 vCPUs (AMD EPYC).", "Together these used 34 vCPU-hours."]}}